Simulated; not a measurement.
{"formula": "K2Zr3OF12", "space_group": "R-3m", "property": "refractive index and optical absorption", "method": {"name": "r²SCAN by independent particles, moved to HSE06's gap, without excitons, local fields, phonons or spin–orbit coupling", "program": "dft", "known_error": "In our tests on 54 crystals with direct gaps over 1.2 eV, it missed the refractive index measured below the gap by 3% on average, while Abbe numbers were about a quarter too high, and absorption near the edge was often only half the measured."}, "notes": ["The onsets share the error of HSE06's gap. In our tests on 19 crystals other than halides to which it gave over 6 eV, HSE06 missed the measured gap, mostly an edge of absorption, by 0.65 eV on average, and was usually too narrow.", "Coordinates of k are in the reciprocal axes of the conventional cell.", "The remaining notes are on the crystal's structure and ground state.", "The gap of a halide in r²SCAN is typically 25 to 35% too narrow, by our tests."], "structure": {"cell": {"a": 7.697, "c": 28.701}, "sites": [["K", "3a", 0, 0, 0], ["K", "3b", 0, 0, 0.5], ["K", "6c", 0, 0, 0.1371], ["Zr", "18h", 0.1513, 0.8487, 0.2707], ["O", "6c", 0, 0, 0.286], ["F", "18f", 0.349, 0, 0], ["F", "18h", 0.1118, 0.8882, 0.5914], ["F", "18h", 0.1442, 0.8558, 0.2016], ["F", "18h", 0.162, 0.838, 0.9228]], "relaxed_in": "r²SCAN", "starting_structure": "a measured one from the Crystallography Open Database"}, "values": {"refractive_index_at_long_wavelengths": 1.57, "electronic_permittivity": 2.48, "refractive_index_at_589_nm": 1.59, "refractive_index_at_589_nm_by_polarisation": {"across c": 1.58, "along c": 1.59}, "birefringence_at_long_wavelengths": 0.009, "birefringence_at_589_nm": 0.009, "abbe_number": 71, "onset_of_direct_absorption_at_1_per_μm_eV": 7.66, "onset_above_band_gap_eV": 0.01, "onset_of_direct_absorption_at_10_per_μm_eV": 7.66, "direct_absorption_at_589_nm_per_μm": 0, "efficiency_of_an_ideal_solar_cell_0.5_μm_thick_by_direct_absorption_percent": 0.0}, "ground_state": {"method": "r²SCAN", "program": "dft", "energy_above_hull_meV_per_atom": 0, "magnetic_order": "none"}, "notes_on_the_results": {"notes": ["Every transition is moved up by 1.32 eV, which makes the least direct gap 7.66 eV, as in HSE06. That is also its band gap, to within 0.02 eV.", "The transition across r²SCAN's least direct gap, at a point near k = (0.12, 0.13, 1.5), is weak: its Kane energy 2|p|²/m is 0.56 eV, as a mean over polarisations (0.84 across c and 0.00 along c). The first transition at that point whose mean Kane energy is 1 eV or more lies 0.41 eV higher. But absorption is strong just above that gap, so the transition across the least direct gap doesn't describe the edge.", "Some polarisation reaches 1 per μm at 7.66 eV, and at 7.90 eV all of them do, a spread of 0.24 eV. By axis, it is first reached at 7.66 eV across c and 7.90 eV along c.", "Up to 15 eV, the mean ε₂, smoothed, has peaks of 3.3 at 10.0 eV, 3.4 at 11.4 eV and 3.6 at 12.2 eV."]}, "run_times": {"this_property": ["HSE06 single point with band energies (36 atoms, 16 k-points, bands at 5 k-points): 64 s on 16 vCPUs (AMD EPYC).", "r²SCAN single point with independent-particle optics, 2 runs (36 atoms, 49 k-points): 31 s (1 k-point for the optics, 103 empty bands) and 22 min (143 empty bands) on 4 vCPUs (AMD EPYC).", "Together these used 1.8 vCPU-hours."]}}